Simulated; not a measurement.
{"formula": "MnCo", "space_group": "P4/nmm", "property": "relaxed structure and formation energy", "method": {"name": "r²SCAN", "program": "dft", "known_error": "On magnetic metals in our tests, it missed measured formation enthalpies by 0.08 eV per atom and volumes by 2% on average. Its competing phases and elements may have used any of our builds. Put on one zero, their energies agreed within 0.13 meV per atom in nine of ten, but about one magnetic run in fifty ended in another state."}, "notes": ["A learned potential took the relaxation's first steps, and DFT finished it. No distortion of lower symmetry was looked for, except any that an order of spins or orbitals brings, so the crystal may be unstable against one.", "The hull is built from a list of measured and predicted phases of these elements, in the same method. Most of those were relaxed by a learned potential and then loosely by DFT, which in a few left the potential's cell as it was.", "In our tests the cohesive energies of 22 transition metals missed by 0.4 eV per atom on average, and a compound carries its elements' errors in proportion.", "The states at the Fermi level are averaged over about 0.1 eV.", "The formation energy is relative to antiferromagnetic δ-Mn (lower in r²SCAN than its usual form) and ferromagnetic fcc Co (lower in r²SCAN than its usual form).", "r²SCAN puts the magnetic metals Cr, Fe and Co too low in energy beside many of their compounds, so one that has been made can seem unstable, most of all where that element is among its competing phases. In our tests, the formation energies of CoSb, Co₂P, Zr₂Co, HfCo₂, FeGe, FeSi and Cr₃Si lay about 0.1 to 0.2 eV per atom above measured ones, but those of Pt's alloys with Cr or Fe (CrPt₃, FePt, FePt₃ and Fe₃Pt) lay about as far below.", "r²SCAN can give a metal moments that are too large, or that the real one lacks, and can choose the wrong order.", "r²SCAN's large moments on Mn made several metals' volumes over 5% too large in our tests."], "values": {"formation_energy_eV_per_atom": -0.126, "energy_above_hull_meV_per_atom": 63, "cohesive_energy_eV_per_atom": 4.1, "band_gap_eV": 0.0, "states_at_fermi_level_per_eV_per_atom": 0.48, "unenhanced_sommerfeld_coefficient_mJ_per_K2_per_mol_of_atoms": 1.14, "density_g_per_cm3": 7.69, "volume_Å3_per_atom": 12.3, "magnetic_order": "antiferromagnetic", "kind_of_order_is_decided_in_this_method": true, "net_moment_μB_per_formula_unit": 0.0, "dimensions_of_bonding": 3, "is_polar": false, "nearest_neighbours_Å": {"Co–Co": 2.42, "Mn–Co": 2.55}, "neighbours": {"Mn": "5 Co (4 at 2.55 and 1 at 2.77 Å) and 8 Mn (4 at 2.56 and 4 at 2.91 Å)", "Co": "4 Co at 2.42 Å and 5 Mn (4 at 2.55 and 1 at 2.77 Å)"}, "lowest_mixture_of_other_formulas": [{"formula": "MnCo2", "space_group": "Cmmm", "share_of_atoms": 0.5, "formation_energy_eV_per_atom": -0.151, "structure_is_from": "our own calculations"}, {"formula": "Mn2Co", "space_group": "I4/mmm", "share_of_atoms": 0.5, "formation_energy_eV_per_atom": -0.227, "structure_is_from": "our own calculations"}], "energy_above_that_mixture_meV_per_atom": 63}, "structure": {"origin_choice": 2, "cell": {"a": 2.913, "c": 5.8}, "sites": [["Mn", "2c", 0.25, 0.25, 0.1316], ["Co", "2c", 0.25, 0.25, 0.6099]], "relaxed_in": "r²SCAN", "before_relaxation": {"source": "a calculated one from the Alexandria database", "space_group": "P-3m1", "cell": {"a": 2.488, "c": 7.936}, "sites": [["Mn", "2d", "1/3", "2/3", 0.1224], ["Co", "2d", "1/3", "2/3", 0.6266]]}}, "notes_on_the_results": {"notes": ["The crystal's relaxation began in space group P-3m1 with 4 atoms in the primitive cell, and didn't keep that symmetry, though it ended within 0.03 Å of some that it had lacked.", "Another structure of this formula, one from the Materials Project in space group Pm-3m, lies 8 meV per atom above the crystal."]}, "run_times": {"relaxation_and_ground_state": ["The learned potential PET-OMat, first guess at the structure, which DFT may not use (4 atoms): 9 s on 4 vCPUs (AMD EPYC).", "r²SCAN single point, 34 runs: from 5 s (4 atoms, 900 k-points, spin-polarised, light settings) to 37 s (8 atoms, 810 k-points, spin-polarised) on 4 vCPUs, summing to 8.8 min.", "r²SCAN single point, 14 runs (8 atoms, spin-polarised): from 8 s (576 k-points, light settings) to 22 s (900 k-points, light settings) on 16 vCPUs (Intel Xeon), summing to 3.4 min.", "r²SCAN relaxation, 5 runs (4 atoms, spin-polarised): from 29 s (900 k-points, 11 steps) to 1.7 min (900 k-points, 15 steps) on 4 vCPUs, summing to 4.6 min.", "r²SCAN relaxation, 22 runs (spin-polarised): from 8 s (8 atoms, 405 k-points, 4 steps) to 76 s (8 atoms, 462 k-points, 22 steps) on 16 vCPUs, summing to 9.7 min.", "r²SCAN single point, 4 runs (spin-polarised, light settings): from 71 s (4 atoms, 882 k-points) to 3.1 min (8 atoms, 288 k-points) on 4 vCPUs (Intel Xeon), summing to 9.8 min.", "r²SCAN relaxation, 7 runs (8 atoms, spin-polarised): from 13 s (392 k-points, 2 steps) to 65 s (864 k-points, 4 steps) on 4 vCPUs (Intel Xeon), summing to 3.6 min.", "r²SCAN single point, 16 runs (spin-polarised): from 9 s (4 atoms, 800 k-points, light settings) to 29 s (8 atoms, 864 k-points) on 4 vCPUs (Intel Xeon), summing to 4.2 min.", "r²SCAN single point with band energies (8 atoms, 864 k-points, bands at 207 k-points, spin-polarised): 85 s on 4 vCPUs (Intel Xeon).", "Together these used 5.7 vCPU-hours."]}}